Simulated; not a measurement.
{"material": "amorphous Si₆₈Ge₃₂ oxide", "family": "silicate glasses and oxynitrides", "design": {"base": "Si", "second": "Ge", "second_percent": 32, "third": null, "third_percent": 0, "fourth": null, "fourth_percent": 0, "nitrogen": 0}, "nominal_atomic_percent": {"Ge": 10.67, "O": 66.67, "Si": 22.67}, "method": "The learned potential PET-MAD-S 1.6 cooled 6 melts of about 102 atoms (starting temperature 4000 to 4500 K) at 88 to 99 K/ps, with its pressure corrected to DFT's, to 45% of their starting temperature, and then to 300 K in a few ps. r²SCAN+rVV10 then relaxed each glass's atoms and volume at 0 K. Springs kept the hot anions from pairing. So fast a quench leaves more disorder than a real glass has, and the composition may really crystallise or unmix. VASP then calculated the cells in r²SCAN+rVV10 at one k-point, without spin. A cell counts as relaxed if no force is over 0.15 eV/Å. A learned potential proposes how the ions follow a strain or a field, and directions in which it slides are pinned. That can leave one cell's modulus a fifth too high. The moduli are Voigt's averages, an upper bound. Neighbours are counted within 1.32 times the cation's usual distance to its three nearest anions, and their means are over the cations. The mean bond length averages each kind of bond's median. The formation energy is from the elements' crystals and molecules, whose runs had their own cutoff and k-meshes, with no correction. The electrons' responses are plain r²SCAN's. The spectrum is of independent electrons on a finer mesh, with the empty bands raised by HSE06's shift. Tauc's line is fitted where α is 30,000 to 200,000 per cm, and no gap is given where it ends well below the cells' lowest transitions. The index is at 633 nm, from ε∞ in a finite field, with that spectrum's dispersion.", "check_against_measurements": {"summary": "Against measurements on dense films and bulk glasses of oxides and oxynitrides, this method's mean error, and its root-mean-square error in a change, were: density 1% low and 5% (45 cases); Young's modulus 18% low and 21% (29 cases); index 1% high and 3% (34 cases); dielectric constant κ 3% low and 37% (76 cases); Tauc gap 13% low and 23% (31 cases, and 1 with no value). Over amorphous materials of all sorts, they were 1% high and 2% for 50 bond lengths, and 1% high and 13% for 53 coordination numbers. No formation energy or thermal conductivity was compared.", "properties": {"density": {"bar": "met", "least_change_taken_as_resolved": "12%"}, "Young's modulus": {"bar": "missed, with an error in a change of 21% (23% among films), against a bar of 11% and 64% for predicting no change", "least_change_taken_as_resolved": "26%"}, "refractive index": {"bar": "missed, with an error in a change of 4.1% among films, against a bar of 3.5% and 19% for predicting no change", "least_change_taken_as_resolved": "7%"}, "dielectric constant κ": {"bar": "missed, with an error in a change of 37% (45% among films), against a bar of 15% and 90% for predicting no change", "least_change_taken_as_resolved": "57%"}, "Tauc gap": {"bar": "missed, with an error in a change of 23%, against a bar of 9% and 39% for predicting no change", "least_change_taken_as_resolved": "26%"}, "mean bond length": {"bar": "missed, with an error in a change of 2.7% among films, against a bar of 2% and 22% for predicting no change", "least_change_taken_as_resolved": "4%"}, "mean coordination number": {"bar": "missed, with an error in a change of 13% (15% among films), against a bar of 10% and 69% for predicting no change", "least_change_taken_as_resolved": "17%"}}}, "density_g_per_cm3": {"mean": 2.668, "standard_error": 0.042, "cells": 6}, "youngs_modulus_gpa": {"mean": 58.603, "standard_error": 1.866, "cells": 6}, "refractive_index": {"mean": 1.503, "standard_error": 0.007, "cells": 4}, "static_dielectric_constant": {"mean": 4.197, "standard_error": 0.073, "cells": 4}, "tauc_gap_ev": {"mean": 5.871, "standard_error": 0.265, "cells": 4}, "mean_coordination": {"mean": 4.025, "standard_error": 0.016, "cells": 6}, "mean_bond_length_angstrom": {"mean": 1.661, "standard_error": 0.001, "cells": 6}, "formation_energy_ev_per_atom": {"mean": -2.568, "standard_error": 0.007, "cells": 6}, "reuss_lower_bound_on_youngs_modulus_gpa": 52.117, "neighbours": {"Ge": {"O": {"number": 4.077, "median_distance_angstrom": 1.746}}, "O": {"Ge": {"number": 0.653, "median_distance_angstrom": 1.746}, "Si": {"number": 1.36, "median_distance_angstrom": 1.621}}, "Si": {"O": {"number": 4.0, "median_distance_angstrom": 1.621}}}, "spectrum": {"note": "Near and below the gap it includes the defect states that so fast a quench leaves.", "photon_energy_ev": [4.9, 5.4, 5.9, 6.4, 6.9, 7.4, 7.9, 8.4, 8.9], "epsilon_2": [0.0, 0.0, 0.005, 0.036, 0.158, 0.354, 0.531, 0.726, 0.775]}, "notes_on_the_results": {"remarks": ["HSE06's highest filled and lowest empty levels at Γ, which may be a defect's, lie 5.91, 5.98, 6.23, 5.66 eV apart in the cells. It puts the six levels on each side of the gap 1.36 eV further apart, on average, than r²SCAN does.", "Tauc's line is fitted to the cells' mean r²SCAN spectrum of independent electrons, raised by that much, where α is 30,000 to 200,000 cm⁻¹. α first reaches 10,000 cm⁻¹ at 6.55 eV and 100,000 cm⁻¹ at 7.65 eV.", "The cells' own indices are 1.492, 1.511, 1.491, 1.519, and those cells' mean density is 2.654 g/cm³."]}, "run_times": ["melt and quench on the learned potential PET-MAD-S 1.6 (with VASP's single points, to correct its pressure), 5 runs (102 atoms): 5,595 to 11,861 s each on 4 vCPUs (AMD EPYC).", "r²SCAN+rVV10 relaxation in VASP, 6 runs (99 to 102 atoms): 552 to 1,720 s each on 16 vCPUs (AMD EPYC, Intel Xeon).", "r²SCAN response to a field in VASP, 4 runs (99 to 102 atoms): 1,088 to 2,840 s each on 16 vCPUs (AMD EPYC, Intel Xeon).", "r²SCAN response to a field in VASP (again, by damped steps, as the Born charges had missed their sum rule), 3 runs (99 to 102 atoms): 1,404 to 6,089 s each on 16 vCPUs (AMD EPYC, Intel Xeon).", "r²SCAN+rVV10 force constants in VASP, 4 runs (99 to 102 atoms): 1,093 to 2,295 s each on 16 vCPUs (AMD EPYC, Intel Xeon).", "r²SCAN+rVV10 elastic constants in VASP, 6 runs (99 to 102 atoms): 1,538 to 4,290 s each on 16 vCPUs (AMD EPYC, Intel Xeon).", "HSE06 levels in VASP, 4 runs (99 to 102 atoms): 251 to 261 s each on 16 vCPUs (AMD EPYC).", "r²SCAN optical spectrum in VASP, 4 runs (99 to 102 atoms): 524 to 678 s each on 16 vCPUs (AMD EPYC, Intel Xeon).", "melt and quench on the learned potential PET-MAD-S 1.6 (99 atoms): 3,506 s on 4 vCPUs (Intel Xeon)."]}